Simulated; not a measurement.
{"material": "amorphous Hf₅₄Si₃₉Al₇ oxynitride with 50% N", "nominal_atomic_percent": {"Al": 2.72, "Hf": 21.0, "N": 30.56, "O": 30.56, "Si": 15.16}, "how_its_cells_were_made": "The learned potential PET-MAD-S 1.6 cooled 6 melts of about 100 atoms (starting temperature 4300 to 4400 K) at 95 to 97 K/ps, with its pressure corrected to DFT's, to 45% of their starting temperature, and then to 300 K in a few ps. VASP, in r²SCAN+rVV10 without spin, then relaxed each glass's atoms and volume at 0 K. Springs kept the hot anions from pairing. So fast a quench leaves more disorder than a real glass has, and the composition may really crystallise or unmix.", "cell": "Number 4 of 6. One cell's values scatter about the glass's.", "atoms_in_the_cell": {"Al": 3, "Hf": 21, "N": 31, "O": 30, "Si": 15}, "structure": {"method": "A learned potential's quench, last relaxed in r²SCAN+rVV10 by our DFT code.", "cubic_cell_side_angstrom": 10.761, "positions_angstrom": {"Al": [[1.42, 10.69, 6.25], [4.7, 0.07, 10.57], [6.32, 8.63, 1.08]], "Hf": [[6.15, 5.44, 0.66], [4.17, 6.19, 8.96], [5.92, 0.84, 7.33], [7.75, 8.88, 5.83], [9.93, 4.4, 3.59], [3.67, 3.28, 7.08], [4.04, 7.12, 2.82], [8.0, 6.98, 9.3], [9.9, 1.3, 2.85], [4.15, 6.64, 5.95], [0.98, 5.09, 9.25], [10.54, 7.35, 7.35], [8.07, 10.28, 9.37], [10.68, 1.96, 8.84], [2.38, 10.15, 2.92], [8.62, 4.03, 9.94], [7.32, 2.65, 1.74], [8.66, 7.4, 2.0], [7.0, 10.57, 3.03], [9.08, 1.06, 6.17], [6.07, 4.07, 4.38]], "N": [[10.38, 5.78, 5.65], [5.9, 10.72, 4.9], [2.43, 5.89, 4.81], [3.35, 5.22, 2.28], [6.8, 3.18, 10.63], [9.24, 3.22, 2.16], [0.56, 5.74, 2.67], [7.82, 10.22, 7.27], [3.82, 7.7, 7.7], [8.18, 5.79, 0.27], [10.57, 3.66, 9.95], [5.22, 7.18, 1.23], [7.36, 2.07, 6.47], [4.17, 1.83, 10.58], [8.96, 10.54, 4.33], [9.04, 1.22, 9.59], [7.91, 4.47, 5.45], [10.25, 2.34, 4.65], [10.26, 8.37, 2.97], [8.28, 7.1, 6.76], [4.55, 4.48, 10.47], [7.76, 8.54, 10.7], [2.27, 3.34, 8.73], [4.17, 10.32, 6.8], [5.15, 2.52, 8.23], [7.25, 8.58, 2.77], [6.22, 1.98, 3.28], [2.26, 8.07, 2.31], [3.39, 9.88, 9.48], [4.67, 2.75, 5.28], [4.38, 5.15, 7.23]], "O": [[3.72, 0.68, 3.59], [2.06, 1.46, 5.62], [0.7, 9.67, 10.59], [8.24, 0.76, 1.77], [1.46, 5.99, 7.37], [8.62, 6.18, 3.75], [3.85, 8.74, 4.35], [10.58, 7.41, 0.7], [9.96, 8.69, 5.79], [6.53, 4.49, 2.42], [5.21, 5.91, 4.33], [1.56, 1.16, 10.06], [1.43, 3.57, 3.66], [0.81, 0.52, 2.37], [1.02, 9.97, 4.63], [1.04, 7.43, 9.13], [9.61, 2.94, 7.25], [6.07, 6.49, 9.4], [0.06, 0.63, 7.14], [2.48, 5.85, 10.44], [7.67, 4.39, 8.22], [5.69, 10.27, 1.25], [1.73, 9.31, 7.28], [5.79, 8.21, 5.84], [6.12, 0.1, 9.33], [9.64, 8.59, 8.99], [9.81, 5.96, 8.73], [2.99, 10.53, 1.05], [1.48, 3.77, 6.16], [2.2, 3.4, 0.68]], "Si": [[8.68, 6.0, 5.49], [4.82, 9.52, 5.45], [10.27, 9.35, 4.33], [1.12, 2.62, 5.03], [5.26, 2.94, 9.89], [1.22, 5.38, 5.9], [2.64, 2.44, 10.17], [8.08, 3.53, 6.91], [0.11, 8.27, 10.09], [2.01, 5.1, 3.31], [3.29, 9.28, 7.89], [4.98, 1.4, 4.3], [3.16, 4.71, 0.69], [0.73, 7.41, 2.23], [2.13, 10.39, 10.46]]}}, "density": {"method": "The volume that VASP's r²SCAN+rVV10 gave after the learned potential's quench.", "known_error": "It was 4% from the measured density (root mean square) in 45 oxide glasses and dense films.", "g_per_cm3": 6.88}, "thermal_conductivity": {"method": "Calculated by the harmonic theory of Allen and Feldman, in r²SCAN+rVV10 without spin, by our plane-wave PAW DFT code. That relaxed the cell's atoms again at its volume, to 0.003 eV/Å, and found its force constants by perturbation theory, at 500 eV and Γ. They were interpolated to 4×4×4 wavevectors, with the long-ranged forces of the Born charges. A mode's diffusivity sums its couplings to the others by the heat flux, and we gave that sum's delta function a Gaussian's standard deviation of 1.4 meV, which is four spacings of the lower half of the modes. The modes have Bose–Einstein statistics, and the structure is frozen at every temperature. Anharmonicity, the long free paths of sound waves, any electrons' heat and a film's interfaces are left out.", "known_error": "It usually reads low, and it failed its check on films. For about 55 bulk oxide glasses at room temperature, it gave a median 0.8 of the measured value, and 0.65 to 1.1 for eight in ten. About a quarter of those were measured as diffusivities, which we multiplied by our own heat capacities. For 19 oxide and nitride films the median was 0.8 too, but that range was 0.5 to 1.6, and it predicted the changes between one laboratory's films no better than assuming none. In–Zn and In–Ga–Zn oxides read 0.45 to 0.75, and no oxide of Hf or Zr could be checked. Other temperatures are nearly unchecked, and the cold values can be much lower still, as Si₃N₄'s was at 100 K.", "cautions": ["Some of these results are doubtful; see the notes after them."], "at_300_k_w_per_m_k": 0.675, "along_x_y_and_z_at_300_k_w_per_m_k": [0.624, 0.764, 0.637], "by_temperature_w_per_m_k": {"100 K": 0.315, "150 K": 0.438, "200 K": 0.537, "250 K": 0.615, "300 K": 0.675, "400 K": 0.756, "500 K": 0.805, "600 K": 0.837}, "notes_on_the_results": {"cautions": ["In this cell, some interpolated modes away from Γ are imaginary, and are left out."]}}, "dielectric_response": {"method": "Perturbation theory in r²SCAN+rVV10 by our DFT code, on a shifted 2×2×2 mesh, with the ions' part from the harmonic modes at Γ. One soft mode can dominate that part in a cell.", "known_error": "These weren't themselves checked against measurements. In 356 oxide cells both constants were a median 2% above those of a method in VASP, whose static constant erred by about 25% against measured oxides. That one was 1.6 to 1.8 times too high for five of nine films with much La or Zr, and only 0.4 to 0.6 of the four highest measured constants, those of Nb₂O₅, SrTa₂O₆, LaLuO₃ and a bismuth borate.", "electronic_dielectric_constant": 4.7, "static_dielectric_constant": 14.9, "mean_born_charges_e": {"Al": 3.01, "Hf": 4.55, "N": -2.82, "O": -2.26, "Si": 3.37}}, "run_times": ["r²SCAN+rVV10 relaxation, perturbation theory with a field and Allen–Feldman sums in our DFT code (100 atoms): 648 s on 16 vCPUs (AMD EPYC)."]}